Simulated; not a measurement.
{"material": "amorphous SiO₂/largely crystalline HfO₂ with an oxide layer of 75% Nb and 25% Sn", "family": "dipole layers between amorphous silica and largely crystalline hafnia", "design": {"dopant": "Nb", "codopant": "Sn", "share": 25}, "added_cations_1e14_per_cm2": {"Nb": 5.44, "Sn": 1.81}, "method": "Learned potentials made this structure. NEP89 quenched the two films, and PET-MAD relaxed them, and then, with every mass set to 25 u, melted the middle of the stack at 5000 K, held it at 3200 K for 4.5 ps, cooled it to 1400 K in 9 ps and then to 100 K, and relaxed it. r²SCAN at 500 eV (PAW, Γ point, dipole correction) then relaxed it for up to 12 steps, towards 0.12 eV/Å. Atoms tagged 0 stayed where the potentials put them, and those tagged 2 moved as one body. The undoped stacks' and crystalline oxides' values were calculated beforehand in the DFT code, with the same PAW files. A threshold shift is the vacuum step of a blank, which is the same stack with a layer of HfO₂, less this stack's.", "check_against_measurements": "This method missed its check: for six elements, differences between mean shifts were 0.32 V off, where 0.25 was allowed and predicting no change gives 0.44. That supports a large change's direction, and not its size. The other quantities are unchecked. No measured shift was compared for Nb. No measured shift was compared for Sn.", "limits": "There is no silicon channel, gate metal or fixed charge, and the layer was put at the interface by hand. The potentials have no explicit long-range electrostatics. PET-MAD's energies favour large dipoles more than r²SCAN's do, so it probably exaggerates differences between layers. The slab's free faces can set its gap. The melt's height is fixed by an assumed volume for each oxide, which the added thickness mostly repeats.", "note": "This is one small glass. Its step scatters from glass to glass by 0.6 to 1.2 V, depending on the layer, so only the mean of many is a prediction. A state's shares are as the DFT code divides it among the atoms, and another division would give other shares.", "zero_of_the_shifts": "The blank only adds HfO₂ to HfO₂, which should shift nothing, yet its vacuum step lies 0.26 ± 0.05 V from that of the stack with no layer, for an unknown cause. So the zero of these shifts is unsure by about that much, and those from the blank were mostly more negative than the measured ones. This layer's mean shift is negative from the blank and positive from the stack with no layer, so the calculation doesn't show which way it moves a threshold.", "threshold_shift_of_all_cells_V": {"mean": -0.261, "standard_error": 0.077, "cells": 123, "mean_from_the_stack_with_no_layer": 0.012}, "r2SCAN": {"vacuum_step_hafnia_less_silica_eV": -1.509, "slab_gap_eV": 3.179, "highest_filled_state_shares": {"O": 0.93, "Si": 0.0, "Hf": 0.04, "Nb": 0.02, "Sn": 0.0}, "lowest_empty_state_shares": {"O": 0.32, "Si": 0.0, "Hf": 0.02, "Nb": 0.65, "Sn": 0.0}, "threshold_shift_V": -0.084, "largest_force_left_eV_per_angstrom": 0.324, "dopants": {"Nb": {"effective_coordination_number": 4.94, "oxygen_bond_angstrom": 1.938, "share_of_its_oxygens_on_Si": 0.29, "share_of_its_oxygens_on_Hf": 0.42}, "Sn": {"effective_coordination_number": 4.72, "oxygen_bond_angstrom": 2.002, "share_of_its_oxygens_on_Si": 0.4, "share_of_its_oxygens_on_Hf": 0.5}}, "Si_O_Si_bridges": 42, "oxygens_on_one_Si": 12, "O_O_bonds": 0}, "structure_from_the_learned_potentials": {"cell_angstrom": [10.5, 10.5, 30.0], "elements": "O O O Si O O Si O O Si Si Si O O Si Si O Si O Si O Si Si Si O O Si O Si O O O Si Si O O Si O O Si O O Si O O O O O O O O O O Si O Si Si O O Si O O O O O O O O Si O O O O O O O Hf Hf Hf Hf Hf Hf O Hf O Hf O O O O Hf O Hf O O O Hf O O Hf O O O O O O Hf Hf O O O O Hf Hf O O O O O O O O O O Hf O O O O O Hf Hf Hf Hf O Hf O Hf O O O O O Hf O O O O Nb O O O O O O Sn Nb O Sn O Nb Nb O O O O Nb O O O Nb", "tags": "100100001000001110111101111100100010100001000010111100110001100001110101211222212111111212221122221122111111212121212111212221212211222212121221111111111111111111111111111", "positions_angstrom": [[10.381, 8.502, 14.495], [1.394, 6.51, 7.597], [8.62, 4.161, 5.34], [4.453, 4.502, 16.646], [8.257, 10.079, 8.879], [5.277, 7.773, 5.811], [3.845, 8.242, 6.379], [9.301, 0.424, 6.778], [5.178, 7.889, 10.61], [4.896, 7.31, 9.09], [1.675, 0.043, 8.965], [8.517, 4.153, 8.468], [9.757, 8.275, 7.511], [2.667, 0.768, 7.928], [8.057, 10.049, 10.474], [7.21, 2.249, 11.205], [5.851, 1.991, 12.101], [6.628, 7.547, 6.665], [4.3, 5.868, 9.568], [2.653, 0.103, 12.005], [4.094, 2.159, 10.119], [9.918, 7.488, 11.225], [4.367, 3.67, 6.382], [5.455, 9.181, 11.629], [0.7, 7.771, 12.169], [9.889, 2.101, 16.89], [8.064, 5.091, 11.361], [5.88, 5.296, 17.16], [2.022, 5.938, 6.214], [6.277, 7.185, 8.232], [6.447, 9.955, 10.639], [3.202, 4.806, 6.248], [3.911, 0.792, 6.918], [8.727, 9.536, 7.429], [6.569, 2.573, 9.709], [3.847, 7.892, 7.983], [1.222, 8.447, 13.553], [3.892, 2.138, 5.96], [4.679, 3.568, 7.972], [0.535, 7.675, 8.318], [0.061, 2.708, 6.508], [8.051, 3.514, 11.82], [7.195, 4.681, 6.01], [7.486, 8.92, 6.597], [1.434, 8.998, 8.561], [0.747, 5.16, 5.498], [2.366, 7.674, 14.368], [3.81, 9.864, 6.137], [10.486, 7.144, 9.749], [8.286, 1.016, 11.165], [4.208, 6.838, 12.866], [3.135, 1.583, 12.446], [7.202, 4.192, 7.548], [10.064, 4.243, 6.159], [8.912, 8.812, 11.132], [7.045, 5.679, 15.961], [5.148, 2.332, 8.9], [7.341, 6.294, 5.949], [0.371, 0.977, 8.764], [4.302, 2.435, 11.719], [1.979, 0.105, 10.541], [2.702, 7.331, 5.625], [9.688, 4.899, 7.61], [8.979, 2.593, 8.584], [5.714, 4.137, 5.532], [2.435, 2.23, 15.994], [4.049, 3.973, 12.083], [8.295, 5.009, 9.773], [9.943, 1.676, 7.633], [6.171, 6.442, 14.864], [5.21, 1.019, 7.913], [3.987, 9.726, 11.856], [9.903, 0.863, 24.66], [8.196, 10.17, 19.116], [4.444, 1.88, 18.759], [1.154, 3.257, 22.644], [2.906, 4.674, 23.126], [1.154, 2.011, 24.232], [8.16, 7.256, 24.235], [6.584, 5.911, 19.31], [6.406, 4.675, 23.125], [8.192, 3.287, 20.502], [4.659, 5.071, 19.463], [8.056, 8.604, 20.525], [2.908, 9.717, 21.022], [2.872, 0.519, 19.342], [6.339, 7.194, 20.85], [8.165, 8.505, 22.653], [0.983, 4.438, 18.978], [1.156, 5.784, 22.845], [9.907, 9.92, 23.138], [1.157, 8.506, 22.652], [1.04, 3.082, 20.514], [3.626, 7.093, 16.694], [9.91, 8.552, 24.615], [2.905, 8.554, 24.608], [8.155, 2.009, 24.23], [2.904, 3.306, 24.601], [3.98, 5.07, 15.192], [2.652, 5.82, 19.402], [9.904, 3.305, 24.606], [4.655, 0.536, 22.842], [1.049, 9.96, 19.157], [3.133, 10.356, 17.26], [6.433, 2.058, 20.419], [7.391, 1.991, 17.9], [4.602, 8.267, 20.555], [9.867, 5.848, 18.293], [4.657, 5.788, 22.837], [5.689, 7.734, 18.467], [6.403, 3.305, 24.596], [2.728, 4.406, 20.921], [2.903, 9.922, 23.135], [6.315, 0.55, 19.078], [2.91, 6.111, 24.654], [6.522, 4.499, 20.966], [8.157, 0.532, 22.846], [8.41, 7.082, 19.292], [9.903, 4.309, 21.075], [1.357, 1.908, 18.623], [2.905, 0.866, 24.657], [2.997, 7.036, 21.054], [1.153, 0.534, 22.847], [4.653, 3.262, 22.642], [6.405, 9.923, 23.134], [5.723, 10.437, 16.989], [6.407, 6.112, 24.653], [2.857, 1.964, 20.756], [8.161, 3.256, 22.644], [8.158, 5.785, 22.842], [10.029, 0.596, 18.512], [4.612, 3.22, 20.437], [4.654, 2.012, 24.226], [4.658, 7.258, 24.232], [9.906, 6.11, 24.658], [9.907, 4.672, 23.13], [3.105, 7.969, 18.919], [1.157, 7.257, 24.237], [3.087, 4.508, 17.568], [6.408, 8.554, 24.606], [9.709, 1.925, 20.085], [4.656, 8.51, 22.65], [6.403, 0.865, 24.655], [1.3, 8.421, 20.541], [0.033, 7.459, 17.25], [7.615, 8.885, 15.478], [7.65, 4.171, 15.614], [10.47, 4.758, 16.665], [4.36, 8.646, 17.439], [9.667, 9.981, 16.848], [0.739, 6.744, 19.641], [6.179, 9.268, 13.103], [6.387, 9.777, 20.946], [6.669, 5.736, 11.765], [4.859, 8.699, 15.422], [4.769, 5.657, 11.454], [4.168, 6.917, 14.737], [8.273, 6.53, 16.606], [1.266, 3.383, 17.137], [7.472, 1.146, 15.141], [9.435, 8.344, 16.096], [8.101, 2.451, 16.307], [9.924, 9.225, 21.034], [4.675, 0.769, 14.73], [1.704, 9.956, 13.136], [5.046, 3.003, 16.424], [4.055, 1.35, 16.335], [8.197, 4.567, 18.898], [4.631, 9.886, 19.229], [9.19, 6.163, 11.86], [6.286, 9.992, 14.905]]}, "structure_after_r2SCAN": {"cell_angstrom": [10.5, 10.5, 30.0], "elements": "O O O Si O O Si O O Si Si Si O O Si Si O Si O Si O Si Si Si O O Si O Si O O O Si Si O O Si O O Si O O Si O O O O O O O O O O Si O Si Si O O Si O O O O O O O O Si O O O O O O O Hf Hf Hf Hf Hf Hf O Hf O Hf O O O O Hf O Hf O O O Hf O O Hf O O O O O O Hf Hf O O O O Hf Hf O O O O O O O O O O Hf O O O O O Hf Hf Hf Hf O Hf O Hf O O O O O Hf O O O O Nb O O O O O O Sn Nb O Sn O Nb Nb O O O O Nb O O O Nb", "tags": "100100001000001110111101111100100010100001000010111100110001100001110101211222212111111212221122221122111111212121212111212221212211222212121221111111111111111111111111111", "positions_angstrom": [[10.136, 8.487, 14.456], [1.394, 6.51, 7.597], [8.62, 4.161, 5.34], [3.849, 4.299, 16.462], [8.257, 10.079, 8.879], [5.277, 7.773, 5.811], [3.845, 8.242, 6.379], [9.301, 0.424, 6.778], [5.138, 7.89, 10.603], [4.896, 7.31, 9.09], [1.675, 0.043, 8.965], [8.517, 4.153, 8.468], [9.757, 8.275, 7.511], [2.667, 0.768, 7.928], [7.978, 10.048, 10.459], [7.163, 2.24, 11.214], [5.803, 1.959, 12.098], [6.628, 7.547, 6.665], [4.314, 5.854, 9.533], [2.559, 0.094, 12.016], [4.08, 2.114, 10.098], [9.815, 7.485, 11.174], [4.367, 3.67, 6.382], [5.36, 9.192, 11.599], [0.568, 7.846, 12.112], [9.503, 1.331, 16.83], [7.996, 5.09, 11.344], [5.288, 5.065, 17.012], [2.022, 5.938, 6.214], [6.277, 7.185, 8.232], [6.363, 9.984, 10.626], [3.202, 4.806, 6.248], [3.911, 0.792, 6.918], [8.727, 9.536, 7.429], [6.555, 2.586, 9.714], [3.847, 7.892, 7.983], [0.995, 8.495, 13.526], [3.892, 2.138, 5.96], [4.679, 3.568, 7.972], [0.535, 7.675, 8.318], [0.061, 2.708, 6.508], [7.989, 3.519, 11.816], [7.195, 4.681, 6.01], [7.486, 8.92, 6.597], [1.434, 8.998, 8.561], [0.747, 5.16, 5.498], [2.096, 7.638, 14.308], [3.81, 9.864, 6.137], [10.44, 7.131, 9.726], [8.232, 1.0, 11.172], [3.864, 6.763, 12.713], [3.074, 1.57, 12.428], [7.202, 4.192, 7.548], [10.064, 4.243, 6.159], [8.78, 8.775, 11.1], [6.51, 5.348, 15.851], [5.148, 2.332, 8.9], [7.341, 6.294, 5.949], [0.371, 0.977, 8.764], [4.258, 2.395, 11.698], [1.895, 0.108, 10.551], [2.702, 7.331, 5.625], [9.688, 4.899, 7.61], [8.979, 2.593, 8.584], [5.714, 4.137, 5.532], [1.911, 1.874, 15.893], [4.015, 3.935, 12.041], [8.255, 5.011, 9.763], [9.943, 1.676, 7.633], [5.758, 6.144, 14.69], [5.21, 1.019, 7.913], [3.88, 9.707, 11.81], [9.324, 0.58, 24.497], [7.605, 9.855, 19.001], [3.926, 1.605, 18.593], [0.574, 2.973, 22.482], [2.327, 4.39, 22.963], [0.574, 1.727, 24.069], [7.58, 6.972, 24.072], [6.004, 5.602, 19.147], [5.826, 4.391, 22.962], [7.622, 2.966, 20.342], [4.078, 4.769, 19.275], [7.472, 8.272, 20.37], [2.374, 9.408, 20.879], [2.371, 0.236, 19.233], [5.772, 6.874, 20.705], [7.586, 8.221, 22.49], [0.378, 4.138, 18.728], [0.576, 5.5, 22.682], [9.327, 9.636, 22.975], [0.578, 8.222, 22.489], [0.482, 2.809, 20.371], [3.206, 6.825, 16.553], [9.33, 8.268, 24.452], [2.326, 8.27, 24.445], [7.576, 1.725, 24.067], [2.324, 3.023, 24.438], [3.473, 4.877, 14.986], [2.073, 5.541, 19.168], [9.325, 3.021, 24.443], [4.075, 0.252, 22.679], [0.613, 9.651, 19.06], [2.69, 10.05, 17.118], [5.86, 1.764, 20.323], [7.022, 1.77, 17.876], [4.043, 7.964, 20.412], [9.239, 5.474, 18.151], [4.077, 5.504, 22.674], [5.251, 7.508, 18.341], [5.823, 3.022, 24.433], [2.119, 4.137, 20.71], [2.324, 9.638, 22.972], [5.783, 0.278, 18.965], [2.331, 5.828, 24.491], [5.943, 4.204, 20.803], [7.578, 0.248, 22.683], [7.911, 6.724, 19.182], [9.334, 4.038, 20.883], [0.854, 1.61, 18.597], [2.325, 0.582, 24.494], [2.4, 6.734, 20.88], [0.573, 0.25, 22.684], [4.073, 2.978, 22.479], [5.825, 9.639, 22.971], [5.317, 10.241, 16.918], [5.827, 5.828, 24.49], [2.356, 1.679, 20.654], [7.581, 2.973, 22.481], [7.578, 5.501, 22.679], [9.481, 0.161, 18.517], [4.055, 2.937, 20.282], [4.074, 1.728, 24.063], [4.079, 6.974, 24.069], [9.326, 5.826, 24.495], [9.327, 4.388, 22.967], [2.621, 7.645, 18.761], [0.577, 6.973, 24.074], [2.445, 4.276, 17.333], [5.828, 8.27, 24.443], [9.169, 1.608, 20.006], [4.077, 8.226, 22.487], [5.823, 0.581, 24.492], [0.762, 8.097, 20.39], [-0.329, 6.543, 16.7], [7.332, 8.619, 15.413], [7.036, 3.833, 15.539], [9.404, 3.789, 16.628], [3.899, 8.382, 17.305], [9.341, 9.114, 17.146], [0.173, 6.496, 19.361], [6.022, 9.186, 13.088], [5.821, 9.468, 20.811], [6.603, 5.748, 11.741], [4.583, 8.43, 15.368], [4.71, 5.617, 11.424], [3.801, 6.723, 14.594], [7.72, 6.185, 16.547], [0.662, 2.894, 17.03], [7.153, 0.934, 15.174], [9.113, 7.862, 15.915], [7.832, 2.271, 16.329], [9.354, 8.94, 20.822], [4.317, 0.489, 14.671], [1.575, 9.981, 13.15], [4.435, 2.799, 16.292], [3.605, 1.091, 16.225], [7.568, 4.246, 18.748], [4.108, 9.601, 19.105], [9.124, 6.158, 11.845], [6.024, 9.801, 14.933]]}, "run_times": ["melt and quench of 2 cells with the learned potential PET-MAD, 64 runs (171 atoms): 3,361 to 6,929 s each on 4 vCPUs (AMD EPYC, Intel Xeon).", "r²SCAN relaxation, 128 runs (171 atoms): 155 to 892 s each on 16 vCPUs (AMD EPYC, Intel Xeon).", "HSE06 single point, 4 runs (171 atoms): 633 to 824 s each on 16 vCPUs (AMD EPYC, Intel Xeon)."]}